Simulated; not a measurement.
{"conductor": "Cu (fcc)", "boundary": "Σ9 (221)[1-10] symmetric tilt boundary", "disorientation_deg": 38.9, "guest": "C", "series": ["The resistance that guests add to the Σ9 (221)[1-10] symmetric tilt boundary of Cu (fcc)", "The resistance that C adds to conductors' grain boundaries"], "method": "Landauer transmission at zero bias between two semi-infinite perfect crystals, from plane-wave PAW DFT in our DFT code, in r²SCAN, PBEsol and LAK (the meta-GGA of Lebeda, Aschebrock and Kümmel), all on one structure. The junction's potential comes from a slab of 81 atoms, with about 15 Å or more of each crystal, k-points that span 38 Å or more, a Gaussian smearing of 0.1 eV and no search for lower electronic states. The program then solved that slab again with Fermi–Dirac occupations at 300 K, on k-points that it chose for an error of 1% in the resistance (360 inequivalent ones in r²SCAN, where the table of runs counts the first run's). Each crystal's potential comes from a bulk run of its own. The plane waves fade out smoothly around 450 eV in r²SCAN, 390 eV in PBEsol and 570 eV in LAK. The conductance per area, G, is averaged over the electrons' energies at 300 K, with the atoms at rest, and is summed over 1,092 inequivalent k-points in r²SCAN, which the program refined. With G₁ and G₂ the perfect crystals' ballistic conductances, the specific resistance is 1/G − (1/G₁ + 1/G₂)/2, a formula that takes the arriving electrons' directions to be randomised. 1 fΩ m² is 10⁻¹⁵ Ω m². Those sizes and methods are of the cell with 5.21 guests per nm². The clean boundary has the same cutoffs, in its own repeat.", "structure_found_by": "The clean boundary is flat, ordered and at 0 K. 1,177 trials on interatomic potentials, ranked by the learned potential PET-MAD, proposed its forms. r²SCAN relaxed the best in a periodic bicrystal, whose boundaries are about 12 Å apart, and this is the lowest that ended soundly, or the simplest that ties with it. It was then set between two perfect crystals at r²SCAN's lattice, which were held at the offset of that bicrystal's grains, and r²SCAN relaxed the 18 Å between them again, in a slab with about 7 Å or more of each. At 1.3 guests per nm², a learned potential proposed the guest's sites, r²SCAN relaxed 7 of them, and the lowest sound one was taken. Each denser cell starts from that site in a smaller repeat, with no new search, so it needn't be the lowest form at its coverage, and whether it would form wasn't calculated. Every cell was relaxed as a bicrystal with guests at one of its two boundaries, whose grains could part and slide, and then between perfect crystals as the clean one was. The guests are an ordered array, and not a random one. The dilute guest had no moment over 0.1 μB, so no cell has spin.", "tests": "On 15 ordered grain boundaries in 11 conductors, 25 Å of each crystal in the slab changed the resistance by at most 0.5%. Relaxing a region about 10 Å thicker around each of those boundaries changed its resistance by at most 2%. As a second code, SIESTA with TBtrans repeated 200 of our smaller ordered boundaries in PBEsol, on the same structures and by the same formula. Of those, 95 had a guest, and 183 were drawn at random. It gave no result on 2 more. Our DFT code's whole resistance differed from SIESTA's by a median 1.3%, and by at most 20%. In seven null tests, in which the guest was the host's own atom in a shaken supercell, the resistance came within 1.5% of the clean boundary's, and our margin for a real change is twice that. Without the refined run, what the guests add in the main method moved by a median 0.2% of the clean boundary's resistance, and by at most 3%, in 51 cells of 19 cases. A null test at copper's coherent twin was then 3.6% off, so without that run the margin is 7% at a boundary that reflects under a tenth.", "lab_check": "We found no usable measurement of what a known amount of an impurity adds to a boundary's resistance. On elemental metals' clean boundaries this method missed its lab check, as in earlier studies, since real polycrystals resisted up to several times as much.", "the_dilute_site": {"about": "In r²SCAN, PBEsol and RPBE, on r²SCAN's structures, scaled to each method's lattice, at a fixed length and at 0 K. A negative energy favours the boundary over the guest's lowest site in the bulk. In 20 tests, twice the area moved such an energy by about 0.04 eV on average (3 to 6% of the mean size), and by 0.2 eV at most. The lab check above isn't of these energies.", "sort": "an added atom", "distance_from_the_boundary's_plane_A": 0.47, "segregation_energy_eV": {"r²SCAN": -0.7, "PBEsol": -0.75, "RPBE": -0.42}}, "by_coverage": [{"guests_per_nm2": 1.3, "guests'_spacing_along_their_rows_and_between_those_A": [9.1, 8.4], "doubts": ["Some of these results are doubtful; see the notes after them."], "results": {"r²SCAN": {"specific_resistance_fOhm_m2": 0.322, "conductance_per_fOhm_m2": 0.8333, "perfect_crystal's_ballistic_conductance_per_fOhm_m2": 1.14, "percent_of_channels_reflected": 26.9, "program's_estimate_of_the_k_sum's_error_in_the_conductance_percent": 0.7}, "PBEsol": {"specific_resistance_fOhm_m2": 0.317, "conductance_per_fOhm_m2": 0.8373, "perfect_crystal's_ballistic_conductance_per_fOhm_m2": 1.14, "percent_of_channels_reflected": 26.5, "program's_estimate_of_the_k_sum's_error_in_the_conductance_percent": 0.6}, "LAK": {"specific_resistance_fOhm_m2": 0.335, "conductance_per_fOhm_m2": 0.8241, "perfect_crystal's_ballistic_conductance_per_fOhm_m2": 1.14, "percent_of_channels_reflected": 27.6, "program's_estimate_of_the_k_sum's_error_in_the_conductance_percent": 0.6}}, "clean_boundary's_specific_resistance_fOhm_m2": {"r²SCAN": 0.248, "PBEsol": 0.245, "LAK": 0.253}, "added_resistance_fOhm_m2": {"r²SCAN": 0.074, "PBEsol": 0.071, "LAK": 0.081}, "added_as_percent_of_the_clean": {"r²SCAN": 30, "PBEsol": 29, "LAK": 32}, "agreement": "All 3 methods with a value have it raise the resistance, by 29% to 32%.", "in_r²SCAN": {"guest's_neighbours_within_1.25_times_its_shortest_bonds_A": {"Cu": [1.98, 2.04, 2.04, 2.14, 2.14, 2.17, 2.23, 2.23]}, "widening_over_the_clean_boundary_A": 0.05, "grains'_slide_from_the_start_A": 0.03, "largest_change_in_a_distance_under_3.5_A_from_the_start_A": 0.04, "guest's_Bader_charge_e": -1.01}, "notes_on_the_results": {"doubts": ["In r²SCAN and LAK this cell or the clean one lacks the second, refined self-consistent run, so their difference is less sure."]}}, {"guests_per_nm2": 2.61, "guests'_spacing_along_their_rows_and_between_those_A": [5.1, 7.6], "results": {"r²SCAN": {"specific_resistance_fOhm_m2": 0.407, "conductance_per_fOhm_m2": 0.7789, "perfect_crystal's_ballistic_conductance_per_fOhm_m2": 1.14, "percent_of_channels_reflected": 31.7, "program's_estimate_of_the_k_sum's_error_in_the_conductance_percent": 0.5}, "PBEsol": {"specific_resistance_fOhm_m2": 0.395, "conductance_per_fOhm_m2": 0.7867, "perfect_crystal's_ballistic_conductance_per_fOhm_m2": 1.14, "percent_of_channels_reflected": 31.0, "program's_estimate_of_the_k_sum's_error_in_the_conductance_percent": 0.5}, "LAK": {"specific_resistance_fOhm_m2": 0.425, "conductance_per_fOhm_m2": 0.767, "perfect_crystal's_ballistic_conductance_per_fOhm_m2": 1.14, "percent_of_channels_reflected": 32.6, "program's_estimate_of_the_k_sum's_error_in_the_conductance_percent": 0.4}}, "clean_boundary's_specific_resistance_fOhm_m2": {"r²SCAN": 0.248, "PBEsol": 0.245, "LAK": 0.253}, "added_resistance_fOhm_m2": {"r²SCAN": 0.158, "PBEsol": 0.149, "LAK": 0.172}, "added_as_percent_of_the_clean": {"r²SCAN": 64, "PBEsol": 61, "LAK": 68}, "agreement": "All 3 methods with a value have it raise the resistance, by 61% to 68%.", "in_r²SCAN": {"guest's_neighbours_within_1.25_times_its_shortest_bonds_A": {"Cu": [2.0, 2.05, 2.05, 2.12, 2.12, 2.16, 2.25, 2.25]}, "widening_over_the_clean_boundary_A": 0.1, "grains'_slide_from_the_start_A": 0.06, "largest_change_in_a_distance_under_3.5_A_from_the_start_A": 0.18, "guest's_Bader_charge_e": -1.01}}, {"guests_per_nm2": 5.21, "guests'_spacing_along_their_rows_and_between_those_A": [2.5, 7.6], "results": {"r²SCAN": {"specific_resistance_fOhm_m2": 0.508, "conductance_per_fOhm_m2": 0.7213, "perfect_crystal's_ballistic_conductance_per_fOhm_m2": 1.14, "percent_of_channels_reflected": 36.6, "program's_estimate_of_the_k_sum's_error_in_the_conductance_percent": 0.5}, "PBEsol": {"specific_resistance_fOhm_m2": 0.494, "conductance_per_fOhm_m2": 0.7292, "perfect_crystal's_ballistic_conductance_per_fOhm_m2": 1.14, "percent_of_channels_reflected": 36.0, "program's_estimate_of_the_k_sum's_error_in_the_conductance_percent": 0.4}, "LAK": {"specific_resistance_fOhm_m2": 0.529, "conductance_per_fOhm_m2": 0.7096, "perfect_crystal's_ballistic_conductance_per_fOhm_m2": 1.14, "percent_of_channels_reflected": 37.6, "program's_estimate_of_the_k_sum's_error_in_the_conductance_percent": 0.5}}, "clean_boundary's_specific_resistance_fOhm_m2": {"r²SCAN": 0.248, "PBEsol": 0.245, "LAK": 0.253}, "added_resistance_fOhm_m2": {"r²SCAN": 0.26, "PBEsol": 0.248, "LAK": 0.276}, "added_as_percent_of_the_clean": {"r²SCAN": 105, "PBEsol": 101, "LAK": 109}, "agreement": "All 3 methods with a value have it raise the resistance, by 101% to 109%.", "in_r²SCAN": {"guest's_neighbours_within_1.25_times_its_shortest_bonds_A": {"Cu": [2.02, 2.07, 2.07, 2.11, 2.19, 2.19, 2.25, 2.26], "C": [2.53, 2.53]}, "widening_over_the_clean_boundary_A": 0.15, "grains'_slide_from_the_start_A": 0.1, "largest_change_in_a_distance_under_3.5_A_from_the_start_A": 0.23, "guest's_Bader_charge_e": -0.89}}], "the_boundary": {"about": "In r²SCAN, for the clean boundary in the periodic bicrystal. A bond joins atoms within 3.05 Å. An atom is disturbed if its neighbours lie, as a root mean square, over a tenth of the shortest bond from their places in either grain.", "lattice_constants_A": [3.576, 3.576, 3.576], "energy_J_m2": 0.876, "excess_volume_A3_per_A2": 0.25, "repeat's_area_A2": 19.2, "the_boundary's_plane_is": "a glide plane", "disturbed_atoms_per_nm2": 41.7, "net_bonds_missing_per_nm2": 31.3, "shortest_distances_A": {"bicrystal": {"Cu–Cu": 2.36}, "bulk": {"Cu–Cu": 2.53}}}, "structure_at_5.21_guests_per_nm2": {"guest's_place_among_the_atoms_between_counted_from_0": 15, "repeat_in_the_plane_A": [[2.5284, 0.0, 0.0], [0.0, 7.5851, 0.0]], "lower_crystal": {"fills_the_heights_below_A": 3.11, "vectors_A": [[-2.5284, 0.0, 0.0], [0.0, -7.5851, 0.0], [1.2642, 2.107, 0.5959]], "atoms_A": [["Cu", 1.272, 4.619, 5.792]]}, "atoms_between_A": [["Cu", 1.272, 3.776, 3.409], ["Cu", 0.007, 5.885, 4.001], ["Cu", 1.272, 0.398, 4.605], ["Cu", 0.007, 2.505, 5.192], ["Cu", 1.272, 4.627, 5.782], ["Cu", 0.007, 6.715, 6.403], ["Cu", 1.272, 1.228, 6.986], ["Cu", 0.007, 3.37, 7.541], ["Cu", 1.272, 5.459, 8.204], ["Cu", 0.007, 7.526, 8.813], ["Cu", 1.272, 2.117, 9.291], ["Cu", 0.007, 4.209, 9.966], ["Cu", 1.272, 6.21, 10.705], ["Cu", 0.007, 0.899, 11.072], ["Cu", 1.272, 2.963, 11.683], ["C", 1.272, 1.113, 12.701], ["Cu", 0.007, 6.914, 12.853], ["Cu", 1.272, 4.808, 13.258], ["Cu", 0.008, 2.6, 13.831], ["Cu", 1.272, 0.552, 14.637], ["Cu", 0.007, 5.976, 15.147], ["Cu", 1.272, 3.859, 15.659], ["Cu", 0.008, 1.806, 16.367], ["Cu", 1.272, 7.254, 16.942], ["Cu", 0.007, 5.125, 17.494], ["Cu", 1.272, 3.052, 18.125], ["Cu", 0.007, 0.935, 18.729], ["Cu", 1.272, 6.4, 19.302], ["Cu", 0.007, 4.305, 19.907], ["Cu", 1.272, 2.199, 20.508], ["Cu", 0.007, 0.085, 21.096]], "upper_crystal": {"fills_the_heights_above_A": 21.397, "vectors_A": [[2.5284, 0.0, 0.0], [0.0, 7.5851, 0.0], [-1.2642, -2.107, 0.5959]], "atoms_A": [["Cu", 1.272, 3.037, 18.119]]}}, "run_times": ["r²SCAN relaxation between two leads, in our DFT code, 4 runs (54 to 217 atoms): 12 to 34 s each on one H200.", "r²SCAN relaxation of a bicrystal and its third vector, in our DFT code, 4 runs (80 to 161 atoms): 9 to 14 s each on one H200.", "transmission in our DFT code, with no result as it passed its time limit, 2 runs: 7,204 s each on one H200.", "r²SCAN transmission in our DFT code, in which at least one calculation stopped for want of memory: 1,087 s on 32 vCPUs (AMD EPYC).", "r²SCAN transmission in our DFT code, 4 runs (80 to 321 atoms): 91 to 2,064 s each on one H200.", "PBEsol transmission in our DFT code, 4 runs (80 to 321 atoms): 70 to 6,184 s each on one H200.", "LAK transmission in our DFT code, in which at least one calculation stopped for want of memory: 244 s on 32 vCPUs (AMD EPYC).", "LAK transmission in our DFT code, 4 runs (80 to 321 atoms): 90 to 2,895 s each on one H200.", "r²SCAN relaxation of a bicrystal and its third vector, in our DFT code, 2 runs (40 to 41 atoms): 14 to 67 s each on 16 vCPUs (AMD EPYC)."]}